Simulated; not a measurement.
{"formula": "Ba4AgGa3", "space_group": "Pmm2", "property": "Bader charges", "method": {"name": "r²SCAN, with Bader's analysis of the density", "program": "our DFT code", "known_error": "In our tests on over 100 crystals, our DFT code's and VASP's mean charges of an element differed by 0.01 e in the median, and by about 0.3 e at most, in perchlorates, where our DFT code's match a calculation with all the electrons."}, "notes": ["Sites are numbered by element in the order of the structure's list, and are given only where an element's atoms differ by 0.05 e or more.", "A Bader charge is not an oxidation state: in a salt it's usually smaller, and in an alloy it also counts how the atoms share the space.", "Our own script averages the atoms' charges, and gives any maximum of the density on a bond between two like atoms of a non-metal or metalloid to those atoms.", "Electrons between the atoms, as in an electride, count as an atom's unless the density has a maximum there."], "caution": "The crystal's structure or ground state is in some doubt; see the notes after the results.", "values": {"mean_charges_e": {"Ba": 1.06, "Ag": -1.12, "Ga": -1.04}, "charges_of_unlike_sites_e": {"Ga1": -1.08, "Ga2": -0.98, "Ga3": -1.07}, "mean_basin_volumes_Å3": {"Ba": 34.1, "Ag": 36.5, "Ga": 36.2}}, "structure": {"cell": {"a": 4.625, "b": 5.303, "c": 11.481}, "sites": [["Ba", "1a", 0, 0, 0], ["Ba", "1b", 0, 0.5, 0.4975], ["Ba", "1c", 0.5, 0, 0.2897], ["Ba", "1d", 0.5, 0.5, 0.7916], ["Ag", "1a", 0, 0, 0.6963], ["Ga", "1b", 0, 0.5, 0.1956], ["Ga", "1c", 0.5, 0, 0.5955], ["Ga", "1d", 0.5, 0.5, 0.0923]], "relaxed_in": "r²SCAN", "starting_structure": "a calculated one from the Alexandria database"}, "ground_state": {"method": "r²SCAN", "program": "our DFT code", "energy_above_hull_meV_per_atom": 50, "magnetic_order": "ferromagnetic", "kind_of_order_is_decided_in_this_method": false}, "notes_on_the_results": {"notes": ["The remaining notes are on the crystal's structure and ground state.", "The magnetic order is undecided, since a rougher run with opposed spins, which are slight within the atomic spheres, ended near or below parallel spins and wasn't followed up. DFT often gives a metal weak moments that the real one lacks, so this one's may not be real."]}, "run_times": {"this_property": ["Our DFT code, r²SCAN single point with Bader charges (8 atoms, 336 k-points, spin-polarised): 66 s on 16 vCPUs (AMD EPYC)."]}}